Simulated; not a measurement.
{"formula": "ErZrSb", "space_group": "I4/mmm", "property": "magnetic ground state among collinear orders", "method": {"name": "r²SCAN", "program": "our DFT code", "known_error": "On metals with no moment on V to Ni or in an f shell in our tests, it told rightly whether a magnet has a net moment or is an antiferromagnet in 4 of 7, gave moments to 7 of 18 that have no magnetic order, and made weak magnets' moments several times too large. Its competing phases and elements may have used one too. Put on one zero, their energies agreed within 0.13 meV per atom in nine of ten, but about one magnetic run in fifty ended in another state."}, "notes": ["The moments are spins alone, and a site's is that within a sphere whose radius is about 0.4 of its atom's shortest bond.", "The values with spin–orbit coupling rest on a further run, with no atom moved and the spins started along c. All the others leave it out. That run, and the one without it on the same k-points, are VASP's in r²SCAN, since our DFT code can't add it with our PAW files that hold 4f electrons in the core. VASP's hold them there too.", "Er is calculated as trivalent, with its 4f electrons held in the core, so their moment and levels are left out. Its PAW file is pslibrary's, regenerated with an added f projector that was set by agreement with VASP.", "The ground state's values with spin–orbit coupling are our DFT code's without it, plus the changes that VASP finds in r²SCAN, since our DFT code can't add it with our PAW files that hold 4f electrons in the core."], "caution": "Some of these results are doubtful; see the notes after them.", "values": {"magnetic_order_without_4f_moments": "ferromagnetic", "kind_of_order_is_decided_in_this_method": false, "net_moment_without_4f_moments_μB_per_formula_unit": 0.21, "magnetisation_without_4f_moments_T": 0.033, "site_moments_without_4f_moments_μB": {"Er": 0.05, "Zr": 0.05}, "spin_polarisation_at_fermi_level_percent_without_4f_moments": -16, "with_spin_orbit": {"net_spin_moment_without_4f_moments_μB_per_formula_unit": 0.09}, "without_it_on_the_same_k_points": {"net_spin_moment_without_4f_moments_μB_per_formula_unit": 0.0}, "list_of_orders": [{"order": "spins opposed in all of the other Zr–Zr pairs at 4.25 Å", "energy_meV_per_magnetic_atom": -0.1}, {"order": "parallel spins", "energy_meV_per_magnetic_atom": 0}]}, "structure": {"cell": {"a": 4.252, "c": 16.484}, "sites": [["Er", "4e", 0, 0, 0.1761], ["Zr", "4c", 0, 0.5, 0], ["Sb", "4e", 0, 0, 0.3655]], "relaxed_in": "r²SCAN", "starting_structure": "a calculated one from the Materials Project"}, "measured": ["The measured magnetic order is antiferromagnetic, incommensurate, with k = (0.158, 0, 0), at 2 K, by neutron diffraction (Morozkin et al., Journal of Alloys and Compounds, 2004). The calculation holds the 4f electrons of Er in the core, and so leaves out their moments.", "A real order can be non-collinear, or repeat over a longer distance than any of the few arrangements that are calculated."], "ground_state": {"method": "r²SCAN", "program": "our DFT code", "energy_above_hull_meV_per_atom": 0}, "notes_on_the_results": {"notes": ["By their coarse meshes of k-points, the list's energies can be several meV off.", "The polarisation is averaged over about 0.1 eV, and is negative since it favours the minority spin.", "The magnetic order is undecided, since the lowest states are too close to rank with confidence. The values are for one of them. DFT often gives a metal weak moments, outside its 4f shells, that the real one lacks, so this one's may not be real.", "No state is clearly lower than this one, of those found from eight collinear starts. The list's distances and energies, per Er or Zr atom, are from rougher runs with fewer k-points, on the structure relaxed from parallel spins. With the full k-points, and relaxed only where that promised a gain, the best other state lies 0.1 meV per Er or Zr atom lower. That is so slight that parallel spins are shown by convention.", "Its states at the Fermi level have no value with spin–orbit coupling, since the ground state and the further runs with it and without it don't all have the same net moment, which may or may not be the coupling's doing."]}}